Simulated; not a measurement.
{"formula": "BaZrO3", "space_group": "Pm-3m", "property": "point defect", "of": {"defect": "Zr on Ba's site"}, "method": {"name": "r²SCAN supercell at one k-point, searched from several starting structures in PBEsol, corrected for its size, and set against HSE06's band edges", "program": "VASP 6.6.1, with our DFT code for the band edges and the permittivity, and pydefect 0.10.1 for the correction", "known_error": "This sort of defect wasn't checked systematically, but donors' levels deeper than 0.1 eV were 0.4 eV from measured ones on average, and anion vacancies' 0.6 eV; formation energies were 0.5 eV off for Schottky and Frenkel pairs, nearly all in halides, and a like calculation of neutral oxygen vacancies was 0.8 eV off."}, "notes": ["Where Zr has a partly filled d or f shell, its levels are less sure, since r²SCAN misplaces such a shell.", "Places off the site weren't searched at a charge of +2, and so small an ion may lie lower at one. Only the nearest neighbours are listed, so longer bonds may be left out. HSE06 often makes so wide a gap too narrow, by a few tenths of an eV or, in the widest, by over 2 eV, so levels may lie further from one edge or both than is given, and one just inside the true gap may be missed. The edges' error also passes into the formation energies of charged states, and of those with a shallow or localised carrier.", "The remaining notes are on the crystal's structure and ground state.", "The gap in r²SCAN is typically 20 to 30% too narrow, by our tests."], "caution": "Some of these results are doubtful; see the notes after them.", "values": {"host_band_gap_eV": 4.69, "stable_charges": [2, 1], "further_charges_may_be_stable": true, "transition_levels": [{"charges": "+2/+1", "above_valence_band_eV": null, "below_conduction_band_eV": null}], "formation_energy_with_fermi_level_at_valence_band_top_eV": {"+2": -5.38, "+1": null}, "formation_energy_with_fermi_level_in_mid_gap_eV": -0.7, "growth_for_these_energies": {"favours_the_defect": "most", "chemical_potentials_from_elements_at_0_K_eV": {"Zr": -0.4, "Ba": -1.34}, "in_equilibrium_with": ["solid ZrO₂ from the Materials Project", "solid ZrO (structure by analogy)"]}, "opposite_growth": {"chemical_potentials_from_elements_at_0_K_eV": {"Zr": -10.06, "Ba": -4.62}, "in_equilibrium_with": ["O₂ gas at 1000 K and 1 bar", "solid Ba₄Zr₃O₁₀ from Alexandria"], "adds_to_formation_energy_eV": 6.38}, "unpaired_electrons": {"+2": 0, "+1": 1}}, "structure": {"cell": {"a": 4.205}, "sites": [["Ba", "1a", 0, 0, 0], ["Zr", "1b", 0.5, 0.5, 0.5], ["O", "3c", 0, 0.5, 0.5]], "relaxed_in": "r²SCAN", "starting_structure": "a measured one from the Crystallography Open Database"}, "ground_state": {"method": "r²SCAN", "program": "our DFT code", "energy_above_hull_meV_per_atom": 0, "magnetic_order": "none"}, "notes_on_the_results": {"notes": ["Charges from +2 to −2 were calculated, in a supercell of 60 atoms whose images lie 10.3 Å apart. There, at one mean-value k-point, away from Γ, VASP relaxed 16 defect structures with PBEsol, and then, with r²SCAN, the best at each charge that the defect held. A relaxation stops, often at its first step in the second functional, once it is predicted to gain under 4 meV more in the first or 8 meV in the second, and that gain is counted. One that runs out of steps may have up to 50 meV left. The size correction (after Kumagai and Oba) uses a static permittivity of 54.", "Aligned by the mean electrostatic potential, HSE06's valence-band top lies 0.72 eV below r²SCAN's, and its conduction-band bottom 0.28 eV above r²SCAN's, whose gap is 3.68 eV with the supercell's settings. Unless it is said below, a deep level stays put while those edges move, so its depth changes by that edge's shift.", "At a charge of +2, it has 6 O at 2.06 to 2.29 Å, where Ba had 12 O at 2.97 Å, and lies 0.9 Å off the site. At a charge of −1, with one unpaired electron and 77% of the atoms' spin on one Zr, it has 4 O at 2.26 Å, where Ba had 12 O at 2.97 Å, and lies 1.2 Å off the site. At a charge of +1 the defect has the localised electron. 82% of its orbital is on one Zr. The Zr's 6 bonds to O, of 2.06 to 2.29 Å, lengthen by between 0.03 and 0.22 Å.", "The following capture's numbers are only for information, and aren't settled, since the energy of one of its two charges isn't. At a charge of +1 the defect can capture a hole from the valence-band top, which frees 3.63 eV. The atoms then move, by 2.1 amu^½ Å in mass-weighted distance, and give 0.91 eV to phonons, so the emission peaks at 2.72 eV. Of that relaxation, 0.37 eV is the correction for the cell's size, mostly for the ions' polarisation beyond it. The motion and its forces are only those within the cell. By the forces that set off that motion, the phonons' mean energy is 60 meV, and so the Huang–Rhys factor is 15. That makes the band 0.55 eV wide at half its height in the cold, and 0.61 eV at 300 K. The two states' parabolas cross 2.0 eV up, which is the classical barrier to capture without light. Any error in HSE06's gap passes into these energies.", "These further numbers aren't settled. By r²SCAN's own states, at +2, +1, 0, −1 and −2, without the trapped one, (+1/0) lies 0.23 eV below the conduction-band bottom, and (0/−1) lies 0.09 eV below the conduction-band bottom.", "At a charge of +1 the electron settles deeply on Zr, whose empty d levels r²SCAN may put far too low, so that charge's energy and levels aren't settled. Whether a charge more negative than +1 is stable isn't known, since that turns on an energy that this method can't give.", "These numbers aren't settled, and are only for information. With the Fermi level at the valence-band top, the formation energy came out at −1.75 eV at a charge of +1, 7.61 eV at −1 and 12.70 eV at −2. A localised carrier's energy is from an orbital of the distorted cell without it, and moves with its band edge from r²SCAN to HSE06. Counted from the valence-band top, the runs put the level (+2/+1) at 3.63 eV and the level (+1/−1) at 4.68 eV.", "O₂ is taken as no richer than at 1000 K and 1 bar, and all else is at 0 K. With the Fermi level less than 2.69 eV above the valence-band top its energy is below zero, so it would form until it had pushed the Fermi level back."]}, "run_times": {"this_property": ["Our DFT code, r²SCAN single point (5 atoms, 128 k-points): 2 s on 4 vCPUs (AMD EPYC).", "Our DFT code, HSE06 single point with band energies (5 atoms, 5×5×5 k-mesh, bands at 1 k-point): 8 s on 16 vCPUs (AMD EPYC).", "Our DFT code, r²SCAN single point with band energies (5 atoms, 256 k-points, bands at 4 k-points): 4 s on 4 vCPUs (AMD EPYC).", "Our DFT code, r²SCAN DFPT Γ-point phonons, permittivity and Born charges with their ground state (5 atoms, 128 k-points, 128-point k-mesh for the density and further k-points of its own for the field's response): 17 s on 4 vCPUs (AMD EPYC).", "pydefect, finite-size charge corrections, 19 runs: 2 to 4 s each on 4 vCPUs (AMD EPYC), summing to 47 s.", "Its runs, timed or not, include those on the perfect crystal, and any on an element, but not those behind its hull of competing phases."]}}